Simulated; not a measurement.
{"formula": "Cs2RbCu2F7", "space_group": "I4/mmm", "property": "Bader charges", "method": {"name": "r²SCAN+U (U = 3 eV on Cu), with Bader's analysis of the density", "program": "our DFT code", "known_error": "In our tests on over 100 crystals, our DFT code's and VASP's mean charges of an element differed by 0.01 e in the median, and by about 0.3 e at most, in perchlorates, where our DFT code's match a calculation with all the electrons."}, "notes": ["Sites are numbered by element in the order of the structure's list, and are given only where an element's atoms differ by 0.05 e or more.", "A Bader charge is not an oxidation state: in a salt it's usually smaller, and in an alloy it also counts how the atoms share the space.", "Our own script averages the atoms' charges, and gives any maximum of the density on a bond between two like atoms of a non-metal or metalloid to those atoms.", "The remaining notes are on the crystal's structure and ground state.", "In our tests on five chlorides and bromides, the gap in r²SCAN with a U was up to 1.5 eV too narrow. We have tested no fluoride, whose gap may be several eV too narrow.", "r²SCAN+U can choose the wrong magnetic order, or give one to a crystal that really has none."], "caution": "The crystal's structure or ground state is in some doubt; see the notes after the results.", "values": {"mean_charges_e": {"Cs": 0.91, "Rb": 0.9, "Cu": 1.44, "F": -0.8}, "charges_of_unlike_sites_e": {"F1": -0.76, "F2": -0.8, "F3": -0.81}, "mean_basin_volumes_Å3": {"Cs": 33.0, "Rb": 21.7, "Cu": 8.9, "F": 13.6}}, "structure": {"cell": {"a": 4.27, "c": 21.997}, "sites": [["Cs", "4e", 0, 0, 0.182], ["Rb", "2a", 0, 0, 0], ["Cu", "4e", 0, 0, 0.412], ["F", "2b", 0, 0, 0.5], ["F", "4e", 0, 0, 0.3262], ["F", "8g", 0, 0.5, 0.088]], "relaxed_in": "r²SCAN+U (U = 3 eV on Cu)", "starting_structure": "a calculated one from the Alexandria database"}, "ground_state": {"method": "r²SCAN+U", "program": "our DFT code", "energy_above_hull_meV_per_atom": 31, "magnetic_order": "antiferromagnetic"}, "notes_on_the_results": {"notes": ["The remaining notes are on the crystal's structure and ground state.", "In rougher runs, whose k-points may differ, another magnetic order lies only 2.9 meV per Cu above the one that is given, and has a gap in r²SCAN+U that is about 0.5 eV narrower."]}, "run_times": {"this_property": ["Our DFT code, r²SCAN+U single point with Bader charges (24 atoms, 100 k-points, spin-polarised): 1.8 min on 16 vCPUs (Intel Xeon)."]}}